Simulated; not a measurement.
{"formula": "NdIrP", "space_group": "I4_1md", "property": "electric field gradients and quadrupole couplings", "method": {"name": "r²SCAN", "program": "our DFT code", "known_error": "These runs use's own PAW data, which differ from the ground state's."}, "notes": ["The gradients are for atoms at rest. Vzz is the tensor's principal value of largest size. A coupling is the size of eQVzz/h, for the isotope's tabulated quadrupole moment Q (Stone, IAEA, INDC(NDS)-0833, 2021).", "Spin–orbit coupling is left out, which can move the gradients at and beside Ir. In our tests it moved some heavy elements' by next to nothing, and Bi's in Bi₂Se₃ by over half.", "In our tests on five metals of lanthanides with 4f in the core, each relaxed in both codes, our DFT code's and VASP's gradients at atoms other than the lanthanide and Pt differed by up to a quarter, and small ones and their asymmetries by more.", "Any hyperfine field from the 4f moments of Nd is left out.", "The remaining notes are on the crystal's structure and ground state.", "A real form can lie above another if it is made at high pressure or temperature. DFT can also misrank two forms, as r²SCAN puts rutile above anatase, and hcp Co above bcc.", "Nd is calculated as trivalent, with its 4f electrons held in the core, so their moment and levels are left out. Its PAW file is pslibrary's, regenerated with an added f projector that was set by agreement with VASP.", "The ground state's values with spin–orbit coupling are our DFT code's without it, plus the changes that VASP finds in r²SCAN, since our DFT code can't add it with our PAW files that hold 4f electrons in the core."], "caution": "Some of these results are doubtful; see the notes after them.", "structure": {"cell": {"a": 4.103, "c": 14.17}, "sites": [["Nd", "4a", 0, 0, 0], ["Ir", "4a", 0, 0, 0.4115], ["P", "4a", 0, 0, 0.5789]], "relaxed_in": "r²SCAN", "starting_structure": "a calculated one from the Materials Project"}, "values": {"sites": {"Nd": {"Vzz_1e21_V_per_m2": null}, "Ir": {"Vzz_1e21_V_per_m2": 39.2, "asymmetry": 0.19, "Vzz_axis": "at right angles to c", "isotope": "191Ir", "quadrupole_coupling_size_MHz": 773, "highest_NQR_line_MHz": 389}, "P": {"Vzz_1e21_V_per_m2": -0.37, "asymmetry": 0.53}}}, "ground_state": {"method": "r²SCAN", "program": "our DFT code", "energy_above_hull_meV_per_atom": 50, "magnetic_order_without_4f_moments": "none"}, "notes_on_the_results": {"notes": ["In 10²¹ V/m², Vzz comes out as −3.49 (asymmetry 0.12) at Nd. That isn't given as a value, since the 4f electrons are frozen as a round shell, which leaves out their own gradient.", "By Löwdin's projections in our DFT code, Ir's d orbitals hold 8.16 electrons, and dxy + dx²−y² − (dxz + dyz)/2 − dz² is −0.22, with z along the axis of Vzz. These counts move charge from anions to cations, so they compare only between sites with like neighbours, and to about 0.03 electron. A positive imbalance makes Vzz more positive, but uneven p orbitals, which aren't counted, often outweigh it.", "The gradient at Ir is less sure than the known error says.", "At P, a coarser mesh of k-points may change the gradient by up to a quarter, or by 0.04 × 10²¹ V/m² where it is small.", "The remaining notes are on the crystal's structure and ground state.", "The crystal lies 50 meV per atom above another structure of this formula, one from Alexandria in space group P2_13."]}, "run_times": {"this_property": ["Our DFT code, r²SCAN single point with electric field gradients (6 atoms, 3,200 k-points): 64 s on 4 vCPUs (Intel Xeon).", "Our DFT code, r²SCAN single point with electric field gradients on a coarser k-mesh as a check (6 atoms, 1,728 k-points): 37 s on 4 vCPUs (Intel Xeon).", "Our DFT code, r²SCAN single point (6 atoms, 800 k-points): 19 s on 4 vCPUs (AMD EPYC).", "Together these used 8.0 vCPU-minutes."]}}